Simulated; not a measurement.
{"formula": "Na2PtF6", "space_group": "P321", "property": "electric field gradients and quadrupole couplings", "method": {"name": "r²SCAN", "program": "dft", "known_error": "In our tests on 74 crystals, 83 quadrupole couplings of various elements lay typically 10% from the measured ones, and within 25% four times in five, though small ones can be far off."}, "notes": ["The gradients are for atoms at rest. Vzz is the tensor's principal value of largest size. A coupling is the size of eQVzz/h, for the isotope's tabulated quadrupole moment Q (Stone, IAEA, INDC(NDS)-0833, 2021). A site's number counts its element's sites in the structure's order.", "Spin–orbit coupling is left out, which can move the gradients at and beside Pt. In our tests it moved some heavy elements' by next to nothing, and Bi's in Bi₂Se₃ by over half.", "The remaining notes are on the crystal's structure and ground state.", "In our tests on compounds of Rh, Ir, Pd, Pt or Au with oxygen or a halogen, the gap in r²SCAN was typically 30 to 50% narrower than HSE06's, which may itself be too wide.", "With spin–orbit coupling a gap in r²SCAN is usually too narrow, so it needn't be nearer the real one than the gap without."], "caution": "Some of these results are doubtful; see the notes after them.", "structure": {"cell": {"a": 9.301, "c": 5.11}, "sites": [["Na", "3e", 0.3676, 0, 0], ["Na", "3f", 0.7014, 0, 0.5], ["Pt", "1a", 0, 0, 0], ["Pt", "2d", "1/3", "2/3", 0.4967], ["F", "6g", 0.095, 0.2016, 0.2086], ["F", "6g", 0.1348, 0.5849, 0.2821], ["F", "6g", 0.2208, 0.4671, 0.7107]], "relaxed_in": "r²SCAN", "starting_structure": "a calculated one from the Materials Project"}, "values": {"sites": {"Na1": {"Vzz_1e21_V_per_m2": 0.2, "asymmetry": 0.84, "Vzz_axis": "at right angles to c", "isotope": "23Na", "quadrupole_coupling_size_MHz": 0.505, "highest_NQR_line_MHz": 0.281}, "Na2": {"Vzz_1e21_V_per_m2": 0.27, "asymmetry": 0.78, "Vzz_axis": "at 80° to its shortest bond (to F)", "isotope": "23Na", "quadrupole_coupling_size_MHz": 0.684, "highest_NQR_line_MHz": 0.375}, "Pt1": {"Vzz_1e21_V_per_m2": null}, "Pt2": {"Vzz_1e21_V_per_m2": null}, "F1": {"Vzz_1e21_V_per_m2": 21.0, "asymmetry": 0.1}, "F2": {"Vzz_1e21_V_per_m2": 21.3, "asymmetry": 0.11}, "F3": {"Vzz_1e21_V_per_m2": 21.2, "asymmetry": 0.1}}}, "ground_state": {"method": "r²SCAN", "program": "dft", "energy_above_hull_meV_per_atom": 0, "magnetic_order": "none"}, "notes_on_the_results": {"notes": ["In 10²¹ V/m², Vzz comes out as −1.66 (asymmetry 0.00) at Pt1 and −1.06 (asymmetry 0.00) at Pt2. That isn't given as a value, since it's what is left of large parts that cancel, on which our codes have disagreed.", "Where the asymmetry is near 1, Vzz's sign and axis say little."]}, "run_times": {"this_property": ["r²SCAN single point with electric field gradients (27 atoms, 128 k-points): 10 s on 16 vCPUs (AMD EPYC)."]}}